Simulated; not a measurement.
{"formula": "Rb2CuVS4", "space_group": "Fddd", "property": "relaxed structure and ground state", "method": {"name": "BLYP", "program": "dft", "in_general": "The crystal is relaxed with density functional theory in a plane-wave PAW code, using BLYP, a GGA functional, with spin. DFT starts from a learned potential's guess (PET-MAD or PET-OMat) where that lies near the starting structure, and from the starting structure too where the guess goes far. A few collinear magnetic orders are tried wherever a moment survives, and the relaxation keeps the starting symmetry unless such an order lowers it. All this is at 0 K, for perfectly ordered crystals, without zero-point energy, spin–orbit coupling, a Hubbard U or long-range dispersion forces."}, "structure": {"origin_choice": 2, "cell": {"a": 5.561, "b": 14.064, "c": 24.676}, "sites": [["Rb", "16g", 0.125, 0.125, 0.4487], ["Cu", "8a", 0.125, 0.125, 0.125], ["V", "8b", 0.125, 0.125, 0.625], ["S", "32h", 0.1024, 0.2839, 0.9262]], "relaxed_in": "BLYP", "starting_structure": "a measured one from the Crystallography Open Database", "before_relaxation": {"space_group": "Fddd", "origin_choice": 2, "cell": {"a": 5.448, "b": 13.31, "c": 23.431}, "sites": [["Rb", "16g", 0.125, 0.125, 0.4469], ["Cu", "8a", 0.125, 0.125, 0.125], ["V", "8b", 0.125, 0.125, 0.625], ["S", "32h", 0.105, 0.2802, 0.9284]]}}, "values": {"volume_Å3_per_atom": 30.15, "density_g_per_cm3": 2.85, "formation_energy_eV_per_atom": -1.144, "band_gap_eV": 1.21, "least_direct_gap_eV": 1.45, "magnetic_order": "none"}, "measured": ["Measured at 293 K: a = 5.448 Å, b = 13.310 Å and c = 23.431 Å (Rumpf et al., European Journal of Solid State and Inorganic Chemistry 34, 1187, 1997; COD 4030899). The relaxed volume is 13.6% larger. In the measured cell, the relaxed fractional coordinates put every atom within 0.08 Å of its measured place."], "notes_on_the_results": {"notes": ["Relaxed Rb₂CuVS₄: space group Fddd, 16 atoms in the primitive cell, 30.15 Å³ per atom, 2.85 g/cm³", "Neighbours: Rb has 8 S at 3.51 to 3.81 Å. Cu has 4 S at 2.35 Å and 2 V at 2.78 Å [CuS₄ tetrahedron, angles 100 to 115°]. V has 4 S at 2.20 Å and 2 Cu at 2.78 Å [VS₄ tetrahedron]. S has 1 V at 2.20 Å, 1 Cu at 2.35 Å (V–S–Cu 75°) and 4 Rb at 3.51 to 3.81 Å.", "Formation energy: −1.144 eV per atom, from bcc Rb (space group Im-3m), fcc Cu (space group Fm-3m), bcc V (space group Im-3m) and orthorhombic S₈ (space group Fddd).", "Magnetism: no moments survive from a start with parallel spins.", "Band gap (BLYP): 1.21 eV, indirect, from a point near k = (0.49, 0, 0) to Γ. The least direct gap is 1.45 eV, at a point near k = (0.46, 0, 0). Here k is in the reciprocal axes of the conventional cell."]}, "run_times": {"this_calculation": ["BLYP single point, 2 runs (16 atoms): 9 s (20 k-points, spin-polarised) and 12 s (80 k-points) on 4 vCPUs (AMD EPYC).", "BLYP relaxation (16 atoms, 20 k-points, 6 steps): 12 s on 4 vCPUs (AMD EPYC).", "BLYP single point with band energies (16 atoms, 20 k-points, bands at 64 k-points): 9 s on 16 vCPUs (AMD EPYC).", "BLYP single point with band energies (16 atoms, 20 k-points, bands at 14 k-points): 15 s on 4 vCPUs (AMD EPYC).", "Together these used 5.6 vCPU-minutes."]}}